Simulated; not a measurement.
{"formula": "La2CuRuO6", "space_group": "C2/m", "property": "dielectric response", "method": {"name": "PBEsol+U (U = 7 eV on Cu and 3.5 eV on Ru) perturbation theory, at 0 K, in its magnetic order", "program": "dft", "known_error": "In our tests of PBEsol on magnetic insulators, nearly all with a U, the electronic permittivity was typically 17% above the measured one (17 crystals, whose mean errors ran from 5 to 40%), and the static one typically 15% off, mostly too high, and at worst by about 43% (19, many measured at room temperature), but no tested crystal had a moment on a 4d or 5d metal."}, "notes": ["HSE06, or a U, can also open a gap in a crystal that is really a metal, and an insulator's response then doesn't apply to it.", "The indices and the reflectance, at normal incidence, hold well below the gap and above the vibrations, and the polarisability is by Clausius and Mossotti's relation. A single permittivity is a mean over directions, and the single index and the reflectance follow from the mean electronic permittivity. The principal indices are listed lowest first, and the birefringence is their spread.", "Tensors have x along a and y in the plane of a and b, and a Born tensor is that of the atom at its site's listed position, with a row for each direction of the field. An element's sites are numbered in the structure's order.", "The listed frequencies are harmonic, at Γ and transverse, with each degenerate set given once. Stability away from Γ wasn't calculated.", "The remaining notes are on the crystal's structure and ground state.", "r²SCAN binds monovalent Cu in oxides too weakly against divalent Cu and the metal, by about 0.1 eV for each Cu atom in our test against measurement. So it makes Cu₂O unstable against CuO and Cu, though the real one is stable.", "Without a U, r²SCAN can turn an insulating oxide or halide with moments into a metal.", "r²SCAN can give a metal moments that are too large, or that the real one lacks, and can choose the wrong order."], "caution": "Some of these results are doubtful; see the notes after them.", "structure": {"cell": {"a": 9.943, "b": 5.426, "c": 5.588, "beta": 123.96}, "sites": [["La", "4i", 0.2508, 0, 0.7401], ["Cu", "2a", 0, 0, 0], ["Ru", "2d", 0, 0.5, 0.5], ["O", "4i", 0.2659, 0, 0.1722], ["O", "8j", 0.0545, 0.2511, 0.3085]], "relaxed_in": "r²SCAN", "starting_structure": "a calculated one from the Alexandria database"}, "values": {"static_permittivity": 23.6, "electronic_permittivity": 7.9, "ionic_permittivity": 15.7, "refractive_index": 2.81, "principal_refractive_indices": [2.504, 2.947, 2.957], "birefringence": 0.453, "reflectance_below_the_gap": 0.226, "electronic_polarisability_Å3_per_formula_unit": 20.5, "static_permittivity_tensor": [[21.5, 0, -1.1], [0, 30.1, 0], [-1.1, 0, 19.3]], "electronic_permittivity_tensor": [[7.09, 0, -1.17], [0, 8.69, 0], [-1.17, 0, 7.92]], "born_charges_e": [{"site": "La", "mean": 4.32, "tensor": [[4.13, 0, -0.01], [0, 4.29, 0], [-0.52, 0, 4.55]]}, {"site": "Cu", "mean": 2.55, "tensor": [[2.12, 0, -0.35], [0, 2.85, 0], [-0.07, 0, 2.66]]}, {"site": "Ru", "mean": 3.97, "tensor": [[5.18, 0, 0.03], [0, 3.8, 0], [-1.02, 0, 2.92]]}, {"site": "O1", "mean": -2.59, "tensor": [[-2.56, 0, -0.55], [0, -1.77, 0], [-0.18, 0, -3.43]]}, {"site": "O2", "mean": -2.5, "tensor": [[-2.61, 0.64, 0.36], [0.99, -2.92, -0.21], [0.62, -0.48, -1.96]]}], "infrared_active_frequencies_cm-1": [117, 147, 167, 179, 215, 266, 269, 310, 332, 363, 380, 410, 498, 555, 601], "permittivity_that_each_adds": [4.42, 0.06, 1.16, 2.83, 0.37, 0.58, 0.88, 0.85, 0.21, 1.68, 0.94, 0.02, 0.64, 0.7, 0.38], "other_optical_frequencies_cm-1": [87, 125, 126, 160, 170, 236, 314, 380, 386, 395, 530, 664], "highest_polar_longitudinal_frequency_cm-1": 662}, "ground_state": {"method": "r²SCAN", "program": "dft", "energy_above_hull_meV_per_atom": 29, "magnetic_order": "ferromagnetic", "kind_of_order_is_decided_in_this_method": false}, "notes_on_the_results": {"notes": ["In r²SCAN the gap is under 0.3 eV, so the crystal was relaxed again in PBEsol+U, with a U of 7 eV on Cu and 3.5 eV on Ru. These results are for that crystal, and the structure that is given is the one from which it began. The new cell is 1.2% smaller, and its gap on the k-mesh is 0.35 eV.", "The k-mesh may be coarse for the vibrations. It wasn't refined further, since a small error in their forces would change the static permittivity by under 4%.", "The least direct gap is only 0.77 eV in PBEsol+U, whose gaps are usually too narrow, so the electronic permittivity and the figures that grow with it may be too large. In our tests r²SCAN's ε∞ was 7% above measurement in GaAs, but 29% in Cu₂O, whose band edge has d states.", "Of the 15.7 that the ions add to the mean permittivity, 4.42 comes from the vibration at 117 cm⁻¹ (kinetic energy 45% La, 24% O and 24% Ru), 2.83 from that at 179 cm⁻¹ (37% Ru, 26% O, 24% La and 13% Cu) and 1.68 from that at 363 cm⁻¹ (76% O and 22% Ru). The polar vibrations' mean frequency, weighted by what each adds and taken over inverse squares, is 174 cm⁻¹.", "The lowest optical vibration's kinetic energy is 76% La and 24% O, and the highest one's 100% O.", "The crystal has no gap in r²SCAN, and a separate run found one of 1.28 eV in HSE06.", "With so narrow a gap the electronic permittivity can be far off.", "The structure's symmetry forbids piezoelectricity.", "The remaining notes are on the crystal's structure and ground state.", "The magnetic order is undecided, since the lowest states are too close to rank with confidence.", "The gap depends on the order: in r²SCAN and on the same k-points, another state, with opposed spins and no net moment, has a gap of 0.24 eV.", "The ground state leaves out spin–orbit coupling, which is strong on Ru, and can change or remove the moments, and with them the order and any gap."]}, "run_times": {"this_property": ["PBEsol+U single point, 10 runs (10 atoms, spin-polarised): from 7 s (72 k-points) to 36 s (384 k-points) on 4 vCPUs, summing to 2.4 min.", "PBEsol+U search for the lowest filling of the orbitals, 2 runs (10 atoms, 3×3×3 k-mesh, spin-polarised, light settings): 6 to 51 s each on 4 vCPUs (Intel Xeon).", "PBEsol+U relaxation (10 atoms, 144 k-points, spin-polarised, 6 steps): 16 s on 16 vCPUs (Intel Xeon).", "PBEsol+U single point with band energies (10 atoms, 300 k-points, bands at 284 k-points, spin-polarised): 24 s on 16 vCPUs (Intel Xeon).", "PBEsol+U single point with band energies (10 atoms, 300 k-points, bands at 33 k-points, spin-polarised): 27 s on 4 vCPUs (Intel Xeon).", "PBEsol+U DFPT Γ-point phonons, permittivity and Born charges with their ground state (10 atoms, 300 k-points, further k-points of its own for the field's response, spin-polarised): 3.2 min on 16 vCPUs (Intel Xeon).", "Together these used 77 vCPU-minutes."]}}